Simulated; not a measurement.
{"formula": "Mg2Cd3TeS4", "space_group": "I-4m2", "property": "point defect", "of": {"defect": "N on S's site", "site": ["S", "4f", 0, 0.5, 0.6375]}, "method": {"name": "DD-RSH-CAM supercell at one k-point, with the atoms held where r²SCAN+rVV10 left them after a search in PBEsol, and corrected for its size", "program": "VASP 6.6.1, with our DFT code for the band gap and the permittivities, and pydefect 0.10.1 for the correction", "known_error": "Four deep acceptors' levels were 0.4 to 1.2 eV deeper than measured."}, "notes": ["Only the nearest neighbours are listed, so longer bonds may be left out.", "The remaining notes are on the crystal's structure and ground state.", "The gap in r²SCAN+rVV10 is typically 20 to 30% too narrow, by our tests."], "caution": "Some of these results are doubtful; see the notes after them.", "structure": {"cell": {"a": 4.211, "c": 28.906}, "sites": [["Mg", "4e", 0, 0, 0.4066], ["Cd", "2a", 0, 0, 0], ["Cd", "4e", 0, 0, 0.1875], ["Te", "2c", 0, 0.5, 0.25], ["S", "4f", 0, 0.5, 0.0495], ["S", "4f", 0, 0.5, 0.6375]], "relaxed_in": "r²SCAN+rVV10", "starting_structure": "a calculated one, made by putting other elements into a structure from the Materials Project or the Crystallography Open Database and relaxing it with the learned potential PET-OMat"}, "values": {"host_band_gap_eV": 2.31, "stable_charges": [0, -1], "further_charges_may_be_stable": true, "transition_levels": [{"charges": "0/-1", "above_valence_band_eV": 0.49, "below_conduction_band_eV": 1.82}]}, "ground_state": {"method": "r²SCAN+rVV10", "program": "our DFT code", "energy_above_hull_meV_per_atom": 51, "magnetic_order": "none"}, "notes_on_the_results": {"notes": ["Charges from +1 to −1 were calculated, in a supercell of 90 atoms whose images lie 12.6 Å apart. There, at one mean-value k-point, away from Γ, VASP relaxed ten defect structures with PBEsol, and then, with r²SCAN+rVV10, the best at each charge that the defect held. A relaxation stops, often at its first step in the second functional, once it is predicted to gain under 4 meV more in the first or 8 meV in the second, and that gain is counted. One that runs out of steps may have up to 50 meV left. The size correction (after Kumagai and Oba) uses a static permittivity of 8.2 to 8.3 by axis. Of two sites it is on the one that is lowest at a charge of −1, by 0.05 eV in PBEsol. Its other charges were started only there, and on another site its levels may differ.", "VASP then ran DD-RSH-CAM on three of the defect's structures and on the perfect cell, with the atoms held. Those are the states that were stable in r²SCAN or might become so, and the hybrid hasn't tested any other charge. The valence-band top is the perfect cell's highest level, moved by r²SCAN's step from its k-point to the true top, and the gap of 2.3 eV is DD-RSH-CAM's by our DFT code. These values leave out spin–orbit coupling, which narrows the ground state's gap by 0.09 eV. DD-RSH-CAM's share of exact exchange falls from 100% at short range to 19% at long range, which is the inverse of the crystal's electronic permittivity, and is half way between at 0.4 Å.", "As the Fermi level rises through the gap, the defect's charge goes from 0 to −1. (0/−1) lies 0.49 eV above the valence-band top and 1.82 eV below the conduction-band bottom. No positive state was found to be stable in the gap (but no starting structure put a second hole into the first one's distortion).", "Counting from the valence-band top, the study from r²SCAN+rVV10's energies, in HSE06's gap of 1.8 eV, has (0/−1) at 0.40 eV. That puts (0/−1) 1.37 eV below HSE06's conduction-band bottom. That study's energy at a charge of 0 isn't plain r²SCAN's, whose self-interaction tends to spread a carrier. The trapped hole's energy is taken from its orbital, as calculated in the same structure without that carrier.", "At a charge of −1, it has 2 Mg at 2.03 Å and 2 Cd at 2.17 Å, where S had 2 Mg at 2.46 Å and 2 Cd at 2.55 Å. At a charge of 0, with one unpaired electron and 78% of the atoms' spin on two Te, it has 2 Mg at 2.04 Å and 2 Cd at 2.12 to 2.19 Å, where S had 2 Mg at 2.46 Å and 2 Cd at 2.55 Å, and one Cd atom has moved 0.7 Å towards the defect's site.", "With self-interaction taken out, the study in r²SCAN traps a hole 0.40 eV from the valence-band top, at a charge of 0. Methods can differ by half an eV or more on such a carrier, even on one structure."]}, "run_times": {"this_property": ["Our DFT code, r²SCAN DFPT permittivity and Born charges with their ground state (10 atoms, 128 k-points, further k-points of its own for the field's response): 3.4 min on 4 vCPUs (Intel Xeon Platinum 8488C).", "Our DFT code, RPA@r²SCAN dielectric matrix at one q-point with its ground state (10 atoms, 9 k-points, 1,069 empty bands, 150 eV screening cutoff): 57 s on 16 vCPUs (AMD EPYC).", "Our DFT code, DD-RSH-CAM single point (10 atoms, 81 k-points): 75 s on 16 vCPUs (AMD EPYC).", "Our DFT code, DD-RSH-CAM's screened stand-in single point with band energies (10 atoms, 81 k-points, bands at 1 k-point): 1.7 min on 16 vCPUs (AMD EPYC).", "Our DFT code, r²SCAN single point, 2 runs (10 atoms): 8 s (49 k-points) and 33 s (243 k-points) on 4 vCPUs (Intel Xeon).", "Our DFT code, r²SCAN single point with band energies, 2 runs (10 atoms, 49 k-points): 5 s (bands at 8 k-points) and 15 s (bands at 34 k-points) on 4 vCPUs (AMD EPYC).", "Our DFT code, HSE06 single point with band energies (10 atoms, 81 k-points, bands at 1 k-point): 97 s on 16 vCPUs (AMD EPYC).", "Our DFT code, r²SCAN single point with band energies (10 atoms, 81 k-points, bands at 4 k-points): 11 s on 4 vCPUs (AMD EPYC).", "Our DFT code, r²SCAN DFPT Γ-point phonons, permittivity and Born charges with their ground state (10 atoms, 81 k-points, 200-point k-mesh for the density and further k-points of its own for the field's response): 67 s on 16 vCPUs (AMD EPYC).", "pydefect, finite-size charge corrections, 15 runs: 2 to 4 s each on 4 vCPUs (AMD EPYC), summing to 39 s.", "Its runs, timed or not, include those on the perfect crystal, and the semilocal search for the defect's structures."]}}